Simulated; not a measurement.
{"formula": "Li2RuF6", "space_group": "P4_2/mnm", "property": "Mössbauer parameters", "of": {"nucleus": "99Ru"}, "method": {"name": "r²SCAN", "program": "dft", "known_error": "In our tests its isomer shifts missed 11 measured ones by 0.06 mm/s on average, of a range of 1.9."}, "notes": ["The parameters are for atoms at rest. Velocities are for the γ ray of 89.4 keV. The coupling is eQVzz, for the excited level's tabulated quadrupole moment Q of +231 mb (Stone, IAEA, INDC(NDS)-0833, 2021).", "The hyperfine field rests on the calculated magnetic order, leaves out its orbital and dipolar parts, which can be as large, and isn't given as a value. In our tests on two oxides, with parallel spins, it was 0.9 and 2.9 times the measured one.", "The isomer shift is against Ru metal, from the density at the nucleus by a straight line that is fitted to the measured shifts of 11 sites. Four of those are complex ions, which we calculated in salts of our own choice. We haven't compared this nucleus's calculated couplings with measured ones.", "The gradients are those of the magnetic state, whose order, uneven filling of the orbitals or slight distortion can give a site a gradient or an asymmetry that the structure's symmetry forbids.", "The gradient at Ru depends on how its open d shell is filled, which spin–orbit coupling, left out here, can change. In our tests on four salts of Fe with nearly degenerate d orbitals, the splittings were mostly 1.6 to 3 times too large.", "The remaining notes are on the crystal's structure and ground state.", "r²SCAN can choose the wrong magnetic order, or give one to a crystal that really has none."], "caution": "The crystal's structure or ground state is in some doubt; see the notes after the results.", "values": {"sites": {"Ru": {"isomer_shift_mm_per_s": -0.32, "quadrupole_coupling_mm_per_s": 1.74, "Vzz_1e21_V_per_m2": 22.5, "asymmetry": 0.13, "Vzz_axis": "at right angles to c (towards a neighbouring F)", "contact_hyperfine_field_T": null}}}, "structure": {"cell": {"a": 4.601, "c": 9.136}, "sites": [["Li", "4e", 0, 0, 0.3317], ["Ru", "2a", 0, 0, 0], ["F", "4f", 0.2907, 0.2907, 0], ["F", "8j", 0.3039, 0.3039, 0.3392]], "relaxed_in": "r²SCAN", "starting_structure": "a calculated one from the Materials Project"}, "ground_state": {"method": "r²SCAN", "program": "dft", "energy_above_hull_meV_per_atom": 0, "magnetic_order": "antiferromagnetic"}, "notes_on_the_results": {"notes": ["At Ru the calculation gives a contact hyperfine field of size 43.3 T.", "By Löwdin's projections, Ru's d orbitals hold 5.85 electrons, and dxy + dx²−y² − (dxz + dyz)/2 − dz² is +0.71, with z along the axis of Vzz. These counts move charge from anions to cations, so they compare only between sites with like neighbours, and to about 0.03 electron. A positive imbalance makes Vzz more positive, but uneven p orbitals, which aren't counted, often outweigh it.", "The remaining notes are on the crystal's structure and ground state.", "Without a U, the gap in r²SCAN of a compound with moments on an open d shell can be several times too narrow.", "The ground state leaves out spin–orbit coupling, which is strong on Ru, and can change or remove the moments, and with them the order and any gap."]}, "run_times": {"this_property": ["r²SCAN single point with electric field gradients (36 atoms, 96 k-points, spin-polarised): 15 s on 16 vCPUs (AMD EPYC).", "r²SCAN single point (36 atoms, 96 k-points, spin-polarised): 22 s on 16 vCPUs (AMD EPYC).", "Together these used 9.9 vCPU-minutes."]}}